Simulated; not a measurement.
{"formula": "La2Cd2AsPO2", "space_group": "P4mm", "property": "Bader charges", "method": {"name": "r²SCAN, with Bader's analysis of the density", "program": "our DFT code", "known_error": "In our tests on over 100 crystals, our DFT code's and VASP's mean charges of an element differed by 0.01 e in the median, and by about 0.3 e at most, in perchlorates, where our DFT code's match a calculation with all the electrons."}, "notes": ["A Bader charge is not an oxidation state: in a salt it's usually smaller, and in an alloy it also counts how the atoms share the space.", "Our own script averages the atoms' charges, and gives any maximum of the density on a bond between two like atoms of a non-metal or metalloid to those atoms.", "The remaining notes are on the crystal's structure and ground state.", "The gap in r²SCAN is typically 20 to 30% too narrow, by our tests."], "structure": {"cell": {"a": 4.204, "c": 9.221}, "sites": [["La", "1a", 0, 0, 0], ["La", "1b", 0.5, 0.5, 0.253], ["Cd", "2c", 0.5, 0, 0.6338], ["As", "1a", 0, 0, 0.4408], ["P", "1b", 0.5, 0.5, 0.8156], ["O", "2c", 0.5, 0, 0.1267]], "relaxed_in": "r²SCAN", "starting_structure": "a calculated one from the Open Quantum Materials Database"}, "values": {"mean_charges_e": {"La": 2.04, "Cd": 0.46, "As": -1.1, "P": -1.18, "O": -1.35}, "mean_basin_volumes_Å3": {"La": 20.3, "Cd": 19.1, "As": 29.4, "P": 27.6, "O": 13.7}}, "ground_state": {"method": "r²SCAN", "program": "our DFT code", "energy_above_hull_meV_per_atom": 5, "magnetic_order": "none"}, "run_times": {"this_property": ["Our DFT code, r²SCAN single point with Bader charges (8 atoms, 256 k-points): 15 s on 4 vCPUs (AMD EPYC)."]}}